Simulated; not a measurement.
{"film": "amorphous In–Ga–Zn oxide (In:Ga:Zn = 10:1:1)", "defect": "an oxygen vacancy", "method": "Plane-wave PAW DFT in VASP 6.6.1, with the potentials In_d, Ga_d_GW, Zn, O and H, at 450 eV, in a periodic amorphous cell of about 72 metal atoms, made self-consistent at the one k-point (¼, ¼, ¼). Each run begins with a rough one in PBEsol, which in a charged cell gives a BRMIX warning, as it starts from neutral atoms. Every run is a single point at a structure that r²SCAN relaxed in our DFT code, in a cell that a learned potential had quenched. A defect's structure is a minimum from a search about one site. It needn't be the lowest there, nor its charge the stable one. The cell has one defect for about 100 O, and a uniform background cancels any charge. Its O are matched to the perfect film's by the least movement, which also names any vacant site, and a distance from the defect is from the nearest of that site and its H. r²SCAN and LAK are meta-GGAs, and HSE06 is a screened hybrid. A quadrupole coupling, as NMR sees it, is C_Q = eQV_zz/h, where V_zz is the largest principal value in size of the electric field gradient at the nucleus, with the atoms at rest and no spin. η is that tensor's asymmetry, from 0 to 1, and near 1 the sign of C_Q means little. Q is 2.85783 for ²H, −25.58 for ¹⁷O, 772 for ¹¹⁵In, 107 for ⁷¹Ga and 122 for ⁶⁷Zn, in mb (Pyykkö, Mol. Phys. 116, 1328, 2018), the last good to 8%. The cores are frozen, so their polarisation is left out. The atoms described are any H, any hydroxyl's O, the nearest metal to any H on metal and, where electrons are trapped, the nearby metal or pair of metals whose spheres gain most s electrons in r²SCAN. Beside an H, those must also match the metals that hold the electrons in our DFT code. If that leaves no O or no metal, the most changed one is added, which is that within 4 Å whose 1s level the defect moves most, up or down. In, Ga and Zn count as bonded to O within 2.65, 2.35 and 2.5 Å, and to H within 2.45, 2.2 and 2.25, and H to O within 1.3.", "film's_making": "The film is modelled by 7 cubic, periodic and stoichiometric cells of 177 atoms, with no surface and no hydrogen of their own. A learned potential cooled each from a melt, at 30 K/ps from 1,900 to 700 K, at no pressure. Most compositions were cooled more slowly, but those like this one then tend to crystallise. 1 more of this film's cells was dropped for beginning to crystallise. r²SCAN relaxed the cells to zero pressure, though a cube keeps a shear stress of about 1 GPa, and aged them: it put a vacancy (neutral, and +2) or a proton at each O, or a hydride beside each metal atom, relaxed, undid that and relaxed again, and kept any form that was over 0.04 eV lower with no O–O or metal–metal bond. A wider search can still find lower ones. A sputtered or ALD film isn't made so, and its structure may differ.", "known_errors": "Against PySCF's r²SCAN with all electrons in 11 small molecules, the gradients at In, Ga and Zn were on average 10 to 12% too small with the usual potentials, and 2 to 4% with semicore ones, which free the next s and p shells. With either they were about 4% too small at O, and 3% too large at H. In four cells of amorphous InGaZnO₄, semicore potentials raised In's by 10%, Ga's by 9% and Zn's by 4%. No value here is corrected for that. In five defects' cells with the usual potentials, a cutoff of 600 eV or four k-points moved an element's in r²SCAN by under 1% on average. No larger cell was tried, and no second code has repeated a film.", "lab_check": "Against seven measured couplings of Zn, Ga and O in crystalline oxides and hydroxides, r²SCAN's median miss was 20%, which misses our bar of 15%, LAK's 20% and HSE06's 18%. r²SCAN's were 20 to 26% too small at three Ga, 43% at the one Zn, and up to 17% too large at three O. With semicore potentials, which we tried afterwards, its median miss was 18%. We found none at In or H, or in a film.", "series": "Quadrupole couplings: oxygen vacancies in amorphous In–Ga–Zn oxide (In:Ga:Zn = 10:1:1)", "cell": {"name": "cell 5, site 78", "atoms_with_no_defect": "In60 Ga6 Zn6 O105", "side_Å": 13.35, "film's_density_g/cm³": 6.57}, "charge": "+2", "metals_about_the_vacant_site_in_the_perfect_film": "In2Zn", "atoms_within_4_Å_of_the_defect_or_described_below,_by_their_numbers_in_this_cell,_xyz_in_Å": "the vacant site: 0.00 0.00 0.00; Zn 67: 0.09 0.72 -1.59; O 116: 0.49 -0.51 1.99; O 138: 0.47 2.09 0.12; In 59: -1.86 -1.53 -0.53; In 6: 1.88 1.06 1.40; O 110: -1.06 -0.77 -2.39; O 81: 1.55 -0.93 -2.11; O 78: -1.59 1.82 -2.12; O 166: 3.15 -0.47 0.84; O 88: -1.58 1.39 2.55; O 112: -2.40 -1.89 1.46; O 125: -3.35 0.01 -0.57; In 32: 2.86 -1.74 -0.73; O 127: -0.61 -3.21 -1.08; O 100: 1.34 1.87 -2.57; In 53: -1.13 3.02 1.27; In 7: 1.46 -2.19 2.49; Ga 65: -3.09 1.77 -1.07; In 9: -0.12 0.35 3.83; In 14: 0.19 -2.46 -2.96; In 42: -3.06 -0.09 2.40; O 172: 2.19 -3.15 0.78", "about_this_form": ["A wider search in r²SCAN has since found a lower form at this site and charge."], "nuclei": [{"nucleus": "¹⁷O of atom 138", "is": "the most changed O within 4 Å", "neighbours_(and_how_many_O_each_metal_has)": "In at 2.16 Å (5 O), In at 2.18 Å (5 O), Zn at 2.22 Å (5 O), In at 2.29 Å (6 O)", "from_the_defect_Å": 2.15, "in_the_perfect_film": "In at 2.07 Å (5 O), In at 2.19 Å (5 O), In at 2.19 Å (6 O)", "moved_from_there_Å": 0.94, "in_the_perfect_film_in_r²SCAN": {"C_Q_MHz": 5.12, "η": 0.67}, "C_Q_MHz": {"r²SCAN": -2.89, "LAK": -2.8, "HSE06": -3.01}, "η": {"r²SCAN": 0.5, "LAK": 0.55, "HSE06": 0.45}}, {"nucleus": "⁶⁷Zn of atom 67", "is": "the most changed metal within 4 Å", "neighbours": "O at 1.96, 2.04, 2.08, 2.22 and 2.26 Å; nearest metal In at 2.99 Å", "from_the_defect_Å": 1.74, "in_the_perfect_film": "O at 1.90, 1.94, 2.02, 2.19 and 2.23 Å; nearest metal In at 2.93 Å", "moved_from_there_Å": 0.34, "in_the_perfect_film_in_r²SCAN": {"C_Q_MHz": -18.7, "η": 0.85}, "C_Q_MHz": {"r²SCAN": 22.4, "LAK": 22.8, "HSE06": 22.2}, "η": {"r²SCAN": 0.72, "LAK": 0.72, "HSE06": 0.77}}], "other_atoms_within_4_Å": {"columns": "the atom (and its neighbours), its distance from the defect in Å, C_Q in MHz in the perfect film in r²SCAN, the same here in r²SCAN, LAK and HSE06, and η here in r²SCAN", "rows": ["O 116 (In3) 2.11 3.73 -3.25 -3.04 -3.43 0.79", "In 59 (5 O, was 6 O) 2.47 -136 168 166 183 0.53", "In 6 (5 O) 2.57 159 213 210 222 0.62", "O 110 (In3Zn) 2.72 2.19 -3.66 -3.58 -3.79 0.36", "O 81 (In3Zn) 2.78 -4.30 -2.97 -2.82 -3.11 0.19", "O 78 (In2GaZn) 3.21 -3.60 -3.33 -3.14 -3.50 0.39", "O 166 (In2Zn, was In3Zn) 3.30 2.44 4.84 4.46 5.06 0.25", "O 88 (In4) 3.31 -1.91 1.88 1.78 1.97 0.61", "O 112 (In3, was In4) 3.38 2.81 5.26 4.91 5.54 0.34", "O 125 (In2Ga) 3.40 4.19 4.66 4.45 4.79 0.54", "In 32 (5 O) 3.43 237 208 207 219 0.20", "O 127 (In4) 3.44 1.99 -1.80 1.65 -1.98 0.96", "O 100 (In3Zn) 3.45 -1.82 1.80 1.67 1.94 0.65", "In 53 (5 O) 3.47 171 103 101 104 0.92", "In 7 (4 O, was 5 O) 3.63 -374 -287 -284 -307 0.08", "Ga 65 (4 O) 3.72 19.1 14.0 13.9 14.4 0.56", "In 9 (6 O) 3.85 -101 130 129 136 0.96", "In 14 (6 O) 3.85 -198 213 211 225 0.70", "In 42 (5 O) 3.89 241 260 257 276 0.70", "O 172 (In4) 3.91 -2.26 2.23 2.02 2.38 0.95"]}, "run_times": ["r²SCAN ground state, with core levels and field gradients, in VASP, 2 runs (176 to 177 atoms): 521 to 831 s each on 16 vCPUs (AMD EPYC, Intel Xeon).", "LAK ground state, with core levels and field gradients, in VASP (176 atoms): 863 s on 16 vCPUs (AMD EPYC).", "HSE06 ground state, with core levels and field gradients, in VASP (176 atoms): 4,908 s on 16 vCPUs (Intel Xeon)."]}